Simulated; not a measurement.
{"formula": "Ba3Ni2Zn4", "space_group": "C2/m", "property": "Bader charges", "method": {"name": "r²SCAN, with Bader's analysis of the density", "program": "our DFT code", "known_error": "In our tests on over 100 crystals, our DFT code's and VASP's mean charges of an element differed by 0.01 e in the median, and by about 0.3 e at most, in perchlorates, where our DFT code's match a calculation with all the electrons."}, "notes": ["Sites are numbered by element in the order of the structure's list, and are given only where an element's atoms differ by 0.05 e or more.", "A Bader charge is not an oxidation state: in a salt it's usually smaller, and in an alloy it also counts how the atoms share the space.", "Our own script averages the atoms' charges, and gives any maximum of the density on a bond between two like atoms of a non-metal or metalloid to those atoms.", "Electrons between the atoms, as in an electride, count as an atom's unless the density has a maximum there."], "structure": {"cell": {"a": 11.746, "b": 4.262, "c": 9.642, "beta": 109.96}, "sites": [["Ba", "2a", 0, 0, 0], ["Ba", "4i", 0.4018, 0, 0.3147], ["Ni", "4i", 0.3123, 0, 0.6953], ["Zn", "4i", 0.1759, 0, 0.4319], ["Zn", "4i", 0.2713, 0, 0.9292]], "relaxed_in": "r²SCAN", "starting_structure": "a calculated one from the Alexandria database"}, "values": {"mean_charges_e": {"Ba": 1.09, "Ni": -0.72, "Zn": -0.46}, "charges_of_unlike_sites_e": {"Zn1": -0.34, "Zn2": -0.57}, "mean_basin_volumes_Å3": {"Ba": 29.4, "Ni": 22.1, "Zn": 23.6}}, "ground_state": {"method": "r²SCAN", "program": "our DFT code", "energy_above_hull_meV_per_atom": 106, "magnetic_order": "none"}, "run_times": {"this_property": ["Our DFT code, r²SCAN single point with Bader charges (9 atoms, 400 k-points): 13 s on 16 vCPUs (AMD EPYC)."]}}